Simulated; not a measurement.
{"material": "amorphous Si₆₆Mg₂₆La₈ oxide", "nominal_atomic_percent": {"La": 2.96, "Mg": 9.63, "O": 62.96, "Si": 24.44}, "how_its_cells_were_made": "The learned potential PET-MAD-S 1.6 cooled 6 melts of about 100 atoms (starting temperature 3600 to 3900 K) at 80 to 87 K/ps, with its pressure corrected to DFT's, to 45% of their starting temperature, and then to 300 K in a few ps. VASP, in r²SCAN+rVV10 without spin, then relaxed each glass's atoms and volume at 0 K. Springs kept the hot anions from pairing. So fast a quench leaves more disorder than a real glass has, and the composition may really crystallise or unmix.", "cell": "Number 5 of 6. One cell's values scatter about the glass's.", "atoms_in_the_cell": {"La": 2, "Mg": 10, "O": 61, "Si": 24}, "structure": {"method": "A learned potential's quench, last relaxed in r²SCAN+rVV10 by our DFT code.", "cubic_cell_side_angstrom": 10.8, "positions_angstrom": {"La": [[10.32, 7.07, 9.61], [8.36, 0.77, 4.73]], "Mg": [[3.3, 3.7, 10.07], [3.88, 6.56, 9.42], [1.17, 0.3, 4.83], [2.81, 8.58, 1.89], [2.92, 3.41, 5.48], [2.84, 1.35, 1.09], [5.54, 4.97, 6.34], [1.73, 9.65, 7.51], [8.03, 6.22, 7.36], [8.5, 3.77, 2.27]], "O": [[6.74, 9.24, 0.9], [1.27, 3.3, 9.22], [7.51, 4.27, 0.49], [7.86, 10.29, 9.57], [10.11, 10.67, 1.59], [7.31, 10.41, 3.22], [6.13, 6.65, 7.16], [3.36, 7.44, 3.82], [3.74, 1.8, 10.11], [4.8, 3.13, 6.12], [10.28, 1.23, 9.06], [8.03, 5.62, 3.19], [3.58, 5.43, 5.71], [1.5, 3.69, 6.66], [1.51, 0.92, 2.67], [10.33, 9.98, 4.1], [2.91, 5.04, 8.66], [6.93, 1.7, 6.74], [10.18, 2.52, 2.34], [8.5, 5.47, 9.16], [9.75, 3.42, 10.47], [4.94, 4.99, 10.27], [5.9, 5.88, 1.72], [4.56, 1.0, 7.66], [8.92, 8.52, 2.28], [10.1, 6.23, 0.99], [3.66, 4.83, 3.16], [8.85, 6.44, 5.65], [2.58, 3.48, 1.15], [3.05, 7.85, 10.77], [2.98, 1.44, 4.75], [9.59, 4.11, 4.18], [4.72, 1.2, 2.56], [0.68, 8.33, 2.17], [7.67, 2.94, 8.96], [7.42, 4.29, 6.7], [0.59, 0.32, 6.84], [0.8, 1.65, 0.34], [8.69, 8.08, 8.26], [6.78, 1.08, 0.76], [6.56, 7.93, 3.15], [1.1, 8.85, 9.28], [4.83, 8.48, 5.7], [2.24, 9.3, 5.63], [7.26, 2.39, 3.02], [3.78, 9.88, 3.64], [10.63, 1.78, 4.74], [5.41, 0.69, 5.09], [4.19, 8.04, 8.23], [10.55, 6.43, 3.65], [1.4, 3.79, 3.59], [5.63, 5.88, 4.34], [5.4, 3.25, 1.37], [1.7, 5.92, 1.96], [2.96, 10.31, 8.96], [5.3, 10.5, 9.9], [6.52, 9.3, 7.44], [2.52, 10.16, 0.7], [8.88, 10.56, 7.22], [0.38, 5.64, 8.19], [9.32, 2.28, 6.94]], "Si": [[3.97, 5.95, 4.29], [7.85, 2.91, 7.34], [4.16, 0.66, 4.02], [9.27, 5.74, 4.35], [5.33, 1.66, 6.42], [7.38, 9.08, 2.38], [6.11, 1.92, 1.98], [0.23, 1.18, 1.78], [10.07, 0.9, 7.51], [6.7, 10.51, 10.68], [8.37, 4.09, 9.89], [5.88, 4.63, 0.69], [6.57, 6.34, 3.1], [5.4, 8.09, 7.21], [0.12, 2.44, 9.91], [4.18, 0.59, 9.17], [1.5, 4.51, 8.01], [10.24, 9.4, 2.63], [10.78, 3.05, 3.84], [7.97, 9.5, 8.13], [2.43, 9.24, 10.15], [3.52, 8.77, 4.85], [0.27, 6.68, 2.15], [2.3, 4.46, 2.36]]}}, "density": {"method": "The volume that VASP's r²SCAN+rVV10 gave after the learned potential's quench.", "known_error": "It was 4% from the measured density (root mean square) in 45 oxide glasses and dense films.", "g_per_cm3": 2.86}, "thermal_conductivity": {"method": "Calculated by the harmonic theory of Allen and Feldman, in r²SCAN+rVV10 without spin, by our plane-wave PAW DFT code. That relaxed the cell's atoms again at its volume, to 0.003 eV/Å, and found its force constants by perturbation theory, at 500 eV and Γ. They were interpolated to 4×4×4 wavevectors, with the long-ranged forces of the Born charges. A mode's diffusivity sums its couplings to the others by the heat flux, and we gave that sum's delta function a Gaussian's standard deviation of 1.4 meV, which is four spacings of the lower half of the modes. The modes have Bose–Einstein statistics, and the structure is frozen at every temperature. Anharmonicity, the long free paths of sound waves, any electrons' heat and a film's interfaces are left out.", "known_error": "It usually reads low, and it failed its check on films. For about 55 bulk oxide glasses at room temperature, it gave a median 0.8 of the measured value, and 0.65 to 1.1 for eight in ten. About a quarter of those were measured as diffusivities, which we multiplied by our own heat capacities. For 19 oxide and nitride films the median was 0.8 too, but that range was 0.5 to 1.6, and it predicted the changes between one laboratory's films no better than assuming none. In–Zn and In–Ga–Zn oxides read 0.45 to 0.75, and no oxide of Hf or Zr could be checked. Other temperatures are nearly unchecked, and the cold values can be much lower still, as Si₃N₄'s was at 100 K.", "at_300_k_w_per_m_k": 0.884, "along_x_y_and_z_at_300_k_w_per_m_k": [0.83, 0.987, 0.835], "by_temperature_w_per_m_k": {"100 K": 0.423, "150 K": 0.603, "200 K": 0.729, "250 K": 0.818, "300 K": 0.884, "400 K": 0.973, "500 K": 1.03, "600 K": 1.06}}, "dielectric_response": {"method": "Perturbation theory in r²SCAN+rVV10 by our DFT code, on a shifted 2×2×2 mesh, with the ions' part from the harmonic modes at Γ. One soft mode can dominate that part in a cell.", "known_error": "These weren't themselves checked against measurements. In 356 oxide cells both constants were a median 2% above those of a method in VASP, whose static constant erred by about 25% against measured oxides. That one was 1.6 to 1.8 times too high for five of nine films with much La or Zr, and only 0.4 to 0.6 of the four highest measured constants, those of Nb₂O₅, SrTa₂O₆, LaLuO₃ and a bismuth borate.", "electronic_dielectric_constant": 2.53, "static_dielectric_constant": 6.18, "mean_born_charges_e": {"La": 3.83, "Mg": 2.07, "O": -1.71, "Si": 3.16}}, "run_times": ["r²SCAN+rVV10 relaxation, perturbation theory with a field and Allen–Feldman sums in our DFT code (97 atoms): 392 s on 16 vCPUs (AMD EPYC)."]}